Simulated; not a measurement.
{"formula": "Pb2ZrTiO6", "space_group": "Pm", "property": "band gap under pressure", "method": {"name": "r²SCAN, from cells of slightly less and more volume with the shape and atoms relaxed, at 0 K", "program": "dft", "known_error": "In our tests of r²SCAN on nine mostly stiff crystals without moments, the gap's dE/d ln V was on average 1.0 eV from the measured one and its dE/dP 7 meV per GPa, though a soft crystal's error per GPa can be many times that."}, "notes": ["The slopes leave out spin–orbit coupling, which can change them.", "The remaining notes are on the crystal's structure and ground state.", "The gap in r²SCAN is typically 20 to 30% too narrow, by our tests.", "With spin–orbit coupling a gap in r²SCAN is usually too narrow, so it needn't be nearer the real one than the gap without."], "caution": "Some of these results are doubtful; see the notes after them.", "structure": {"cell": {"a": 8.503, "b": 7.999, "c": 8.078, "beta": 90.84}, "sites": [["Pb", "2c", 0, 0.2415, 0], ["Pb", "2c", -0.0015, 0.25, 0.4959], ["Pb", "2c", 0.5007, 0.2615, 0.4996], ["Pb", "2c", 0.4985, 0.2661, -0.0042], ["Zr", "1a", 0.2813, 0, 0.2325], ["Zr", "1a", 0.2825, 0, 0.7335], ["Zr", "1a", 0.7782, 0, 0.7344], ["Zr", "1b", 0.7793, 0.5, 0.2343], ["Ti", "1a", 0.7735, 0, 0.2361], ["Ti", "1b", 0.2739, 0.5, 0.2429], ["Ti", "1b", 0.2676, 0.5, 0.74], ["Ti", "1b", 0.7783, 0.5, 0.7367], ["O", "1a", 0.0519, 0, 0.2161], ["O", "1a", 0.0479, 0, 0.7321], ["O", "1a", 0.3282, 0, 0.9813], ["O", "1a", 0.3175, 0, 0.4806], ["O", "1a", 0.5477, 0, 0.7182], ["O", "1a", 0.5648, 0, 0.2332], ["O", "1a", 0.8192, 0, 0.4724], ["O", "1a", 0.8107, 0, 0.9886], ["O", "1b", 0.0629, 0.5, 0.2282], ["O", "1b", 0.0627, 0.5, 0.7277], ["O", "1b", 0.3138, 0.5, 0.9741], ["O", "1b", 0.3119, 0.5, 0.4768], ["O", "1b", 0.549, 0.5, 0.2232], ["O", "1b", 0.5694, 0.5, 0.7229], ["O", "1b", 0.8205, 0.5, 0.4879], ["O", "1b", 0.8152, 0.5, 0.9735], ["O", "2c", 0.3165, 0.2621, 0.7241], ["O", "2c", 0.3152, 0.2611, 0.2226], ["O", "2c", 0.8173, 0.2426, 0.2282], ["O", "2c", 0.817, 0.2589, 0.7246]], "relaxed_in": "r²SCAN", "starting_structure": "a calculated one from the Open Quantum Materials Database"}, "values": {"gap_slope_with_pressure_meV_per_GPa": null, "gap_slope_with_log_volume_eV": null, "least_direct_gap_slope_with_log_volume_eV": null, "hydrostatic_bulk_modulus_GPa": null}, "ground_state": {"method": "r²SCAN", "program": "dft", "energy_above_hull_meV_per_atom": 30, "band_gap_eV": 2.76, "band_gap_with_spin_orbit_eV": 2.66, "magnetic_order": "none"}, "notes_on_the_results": {"notes": ["Under pressure the cell's shape doesn't follow smoothly, so the numbers that follow may be far off, and don't count as results. With 2% less and more volume (steps of 0.02 in ln V), and the shape and atoms relaxed, the pressure changes by +2.08 and −1.68 GPa, which is a bulk modulus of 94.0 GPa. Each 1% of volume changes a by 0.79%, b by 0.08% and c by 0.13%, and the angles too. The r²SCAN gap changes by +4 meV when squeezed and by +2 meV when stretched, so dE/d ln V is −0.05 eV and dE/dP is 0.5 meV per GPa. The gap stays direct, so the least direct gap has nearly the same slope.", "Its elastic constants didn't settle whether the structure is mechanically stable, and these results are for it with its symmetry kept.", "The remaining notes are on the crystal's structure and ground state.", "The crystal's relaxation moved far from the starting structure.", "Another structure of this formula, one from the Materials Project in space group P4mm, lies 8 meV per atom below the crystal.", "The ground state's band edges weren't searched for again with spin–orbit coupling, so its gap with that may be too wide."]}, "run_times": {"this_property": ["r²SCAN relaxation in a fixed cell, 9 runs (40 atoms, 90 k-points): from 59 s (1 step) to 4.2 min (7 steps) on 16 vCPUs, summing to 22 min.", "r²SCAN single point with band energies, 3 runs (40 atoms, 3×3×3 k-mesh, bands at 45 k-points): 36 to 42 s each on 16 vCPUs (AMD EPYC), summing to 2.0 min.", "Together these used 6.3 vCPU-hours."]}}